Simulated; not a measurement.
{"material": "amorphous Al₀.₅Si₀.₅O₀.₃₉N₀.₉₁ on GaN", "family": "amorphous insulators on GaN and silicon carbide", "design": {"channel": "GaN", "host": "Si", "guest": "Al", "share": 0.5, "nitrogen": 0.7}, "what": "one cell of amorphous Al₀.₅Si₀.₅O₀.₃₉N₀.₉₁", "formula": "Al29N53O22Si29", "method": "Quenched from the melt with the learned potential PET-MAD, which also gave the vibrations, and relaxed with its cell in r²SCAN (our DFT code). The gap with vibrations is from one snapshot, so its difference from the gap at rest is noisy. A gap is at Γ. It passes over one filled level for every 20 anions, and up to as many empty ones that are spread over fewer than ten atoms. The optical permittivity is from r²SCAN in VASP.", "check_against_measurements": {"summary": "Barriers for holes were compared with 18 photoemission values from three groups, mostly of simple oxides on GaN. A change of insulator within one group's values was 0.63 eV off, against 1.03 eV for predicting no change, but among the metal oxides alone it was hardly better than predicting no change. Barriers for electrons failed the same check (1.6 eV off, no better than no change), and oxynitrides, the interface's own dipole and the other properties are unchecked.", "properties": {"barrier for holes": {"bar": "missed, with an error in a change of 0.63 eV, where 0.5 was allowed and predicting no change gives 1.03", "least_change_taken_as_resolved": "0.65 eV"}}, "failed": {"barrier for electrons": "an error in a change of 1.63 eV, against a bar of 0.50 and 1.60 for predicting no change"}}, "known_limit": "Against 12 measured cases on GaN and SiC, ten of this method's conduction edges were within about 0.8 eV, as often high as low. MgO's was about 3 eV too low, and that of an oxide of Al and Ti 1.5 eV too high. So a change in the barrier for electrons between insulators was no better than predicting none.", "caveats": ["By our own rule, a cell is partly crystallised if its cations' strongest Bragg peak is over half a perfect crystal's. Glassy ones have 0.15 to 0.4 of it, and some lie between.", "The hybrid's gaps of these glasses can miss those of real films by about 2 eV either way. Silica's is 9.9 eV against a measured 8.9 (Afanas'ev and Stesmans, 2000), and MgO's barriers on GaN are 2.3 eV for holes and 0.1 for electrons, against a measured 1.2 and 2.8 (Supardan and colleagues, 2019)."], "quench_ps": 13.8, "partly_crystallised": false, "density_g_cm3": 2.685, "optical_permittivity_zz": 3.467, "gap_ev": {"r2scan": 3.271, "hse06": 4.145, "dielectric_dependent_pbe0": 5.223, "dielectric_dependent_pbe0_with_vibrations": 4.9}, "cations": {"Al": {"anions_around": 4.0, "median_bond_angstrom": 1.861}, "Si": {"anions_around": 3.966, "median_bond_angstrom": 1.719}}, "largest_force_left_ev_angstrom": 0.018, "structure_from_learned_potential": {"lattice_angstrom": [[11.882, 0.0, 0.0], [0.0, 11.882, 0.0], [0.0, 0.0, 11.882]], "sites_fractional": [["Si", 0.6726, 0.2043, 0.365], ["N", 0.2236, 0.8191, 0.6364], ["Si", 0.5818, 0.3291, 0.6859], ["Si", 0.8391, 0.9301, 0.084], ["N", 0.0199, 0.3429, 0.3678], ["Si", 0.0036, 0.0912, 0.9391], ["Al", 0.3758, 0.2794, 0.0634], ["N", 0.2668, 0.5745, 0.9851], ["N", 0.0582, 0.6497, 0.2032], ["N", 0.1333, 0.1482, 0.4172], ["N", 0.2612, 0.5378, 0.2158], ["Si", 0.2463, 0.0719, 0.3755], ["Al", 0.2968, 0.3905, 0.2538], ["O", 0.424, 0.7994, 0.7472], ["N", 0.2895, 0.392, 0.4129], ["N", 0.627, 0.52, 0.2545], ["Si", 0.2444, 0.8885, 0.1749], ["Al", 0.6704, 0.0152, 0.5679], ["O", 0.285, 0.9955, 0.4815], ["N", 0.857, 0.8859, 0.4146], ["O", 0.3847, 0.1929, 0.5568], ["Si", 0.0288, 0.748, 0.0913], ["Si", 0.5759, 0.1317, 0.8502], ["N", 0.8583, 0.4692, 0.2396], ["N", 0.3143, 0.9504, 0.06], ["Si", 0.8231, 0.7888, 0.7675], ["Al", 0.1301, 0.3867, 0.4667], ["Si", 0.0313, 0.2037, 0.335], ["O", 0.1382, 0.0216, 0.9175], ["Si", 0.1651, 0.3267, 0.7244], ["Al", 0.4162, 0.059, 0.0213], ["Al", 0.4568, 0.222, 0.2659], ["Si", 0.0913, 0.2803, 0.0942], ["N", 0.5481, 0.2825, 0.3881], ["Al", 0.9472, 0.996, 0.6733], ["N", 0.9257, 0.0379, 0.0448], ["N", 0.3244, 0.0342, 0.7251], ["N", 0.284, 0.7547, 0.2109], ["N", 0.8563, 0.6816, 0.8381], ["N", 0.3524, 0.5929, 0.5893], ["Al", 0.5985, 0.4414, 0.3809], ["O", 0.8237, 0.6861, 0.5431], ["N", 0.8736, 0.5916, 0.0701], ["N", 0.4752, 0.5884, 0.0624], ["N", 0.4357, 0.3629, 0.1944], ["N", 0.4466, 0.3858, 0.948], ["O", 0.042, 0.4806, 0.5469], ["N", 0.833, 0.2668, 0.8103], ["Al", 0.9299, 0.0924, 0.1877], ["Si", 0.5927, 0.3595, 0.9316], ["O", 0.431, 0.5724, 0.8213], ["N", 0.9056, 0.8106, 0.1217], ["Si", 0.4323, 0.1157, 0.6523], ["Al", 0.5406, 0.4741, 0.1442], ["Al", 0.8725, 0.3904, 0.3777], ["N", 0.5233, 0.9974, 0.8939], ["Al", 0.3508, 0.6419, 0.1294], ["Al", 0.222, 0.9705, 0.609], ["Si", 0.4949, 0.549, 0.5751], ["N", 0.9169, 0.1121, 0.3395], ["N", 0.0378, 0.2323, 0.9686], ["Si", 0.2015, 0.9086, 0.9798], ["N", 0.4989, 0.2148, 0.7517], ["Si", 0.8237, 0.1328, 0.7717], ["N", 0.2307, 0.8047, 0.8852], ["O", 0.1702, 0.2996, 0.5865], ["Al", 0.1913, 0.4816, 0.0859], ["Al", 0.7894, 0.4632, 0.0648], ["O", 0.3421, 0.1582, 0.3281], ["N", 0.8097, 0.0802, 0.6336], ["N", 0.8904, 0.8546, 0.6614], ["Al", 0.8096, 0.2219, 0.5605], ["Al", 0.0786, 0.1781, 0.5617], ["N", 0.2288, 0.3294, 0.1094], ["Al", 0.3276, 0.5395, 0.4351], ["Al", 0.6179, 0.2277, 0.1033], ["N", 0.614, 0.2186, 0.95], ["N", 0.6397, 0.4022, 0.8011], ["O", 0.0823, 0.0329, 0.6173], ["O", 0.6842, 0.86, 0.5607], ["N", 0.0479, 0.1924, 0.1916], ["N", 0.7997, 0.9686, 0.2179], ["Si", 0.8222, 0.8192, 0.535], ["Si", 0.6625, 0.9368, 0.8818], ["N", 0.4773, 0.1571, 0.1253], ["Si", 0.7863, 0.4035, 0.79], ["N", 0.6934, 0.0723, 0.4215], ["Al", 0.9651, 0.3298, 0.8721], ["Al", 0.6091, 0.77, 0.6615], ["N", 0.8326, 0.4615, 0.667], ["Si", 0.9632, 0.5396, 0.1685], ["Si", 0.7522, 0.5599, 0.3012], ["Si", 0.9668, 0.406, 0.6367], ["O", 0.781, 0.2743, 0.4181], ["Al", 0.4512, 0.9438, 0.7586], ["N", 0.1268, 0.8549, 0.0879], ["N", 0.6819, 0.8334, 0.7867], ["Al", 0.755, 0.5614, 0.572], ["Al", 0.8443, 0.8166, 0.2694], ["O", 0.2211, 0.9764, 0.2753], ["Al", 0.3247, 0.5264, 0.7295], ["Si", 0.4117, 0.5329, 0.9487], ["Al", 0.4174, 0.315, 0.4881], ["O", 0.2258, 0.6397, 0.7731], ["N", 0.5335, 0.014, 0.6453], ["N", 0.0466, 0.3972, 0.7596], ["O", 0.0473, 0.4344, 0.1054], ["Al", 0.2464, 0.7056, 0.5425], ["O", 0.7314, 0.9189, 0.9957], ["O", 0.6765, 0.2627, 0.6174], ["Si", 0.1923, 0.6551, 0.2706], ["N", 0.2855, 0.3855, 0.7657], ["O", 0.1556, 0.1962, 0.7638], ["N", 0.7481, 0.4909, 0.4329], ["O", 0.7842, 0.6894, 0.2974], ["N", 0.864, 0.4546, 0.9105], ["Si", 0.1823, 0.666, 0.9087], ["N", 0.6066, 0.6249, 0.6156], ["N", 0.938, 0.0597, 0.8161], ["N", 0.3419, 0.1742, 0.9348], ["Al", 0.2403, 0.1085, 0.8392], ["O", 0.6917, 0.2093, 0.2277], ["N", 0.9514, 0.2675, 0.5869], ["Al", 0.3807, 0.2939, 0.8394], ["O", 0.4825, 0.533, 0.432], ["Si", 0.2847, 0.7749, 0.7548], ["N", 0.4943, 0.4058, 0.603], ["N", 0.0508, 0.662, 0.9642], ["Si", 0.914, 0.5993, 0.9324], ["Si", 0.8145, 0.014, 0.3575], ["N", 0.6519, 0.3959, 0.0576], ["N", 0.2158, 0.6462, 0.4102], ["O", 0.7025, 0.0668, 0.8252]]}, "structure_after_r2scan": {"lattice_angstrom": [[11.62, -0.03, 0.055], [-0.03, 11.826, -0.047], [0.055, -0.047, 12.111]], "sites_fractional": [["Si", 0.6706, 0.2048, 0.3668], ["N", 0.2195, 0.8164, 0.6385], ["Si", 0.5799, 0.3301, 0.6882], ["Si", 0.8336, 0.9295, 0.0863], ["N", 0.023, 0.3453, 0.366], ["Si", 0.999, 0.0911, 0.94], ["Al", 0.3766, 0.2786, 0.0649], ["N", 0.2685, 0.577, 0.9873], ["N", 0.0588, 0.65, 0.202], ["N", 0.1341, 0.1485, 0.4141], ["N", 0.2645, 0.5394, 0.2149], ["Si", 0.2474, 0.0668, 0.3752], ["Al", 0.2973, 0.3923, 0.2543], ["O", 0.4291, 0.7978, 0.739], ["N", 0.2905, 0.3918, 0.4114], ["N", 0.6227, 0.5217, 0.2569], ["Si", 0.2456, 0.8885, 0.1734], ["Al", 0.6712, 0.0137, 0.5683], ["O", 0.2828, 0.9899, 0.4798], ["N", 0.8546, 0.8866, 0.4137], ["O", 0.3863, 0.1902, 0.5584], ["Si", 0.0266, 0.7472, 0.0925], ["Si", 0.574, 0.1319, 0.8509], ["N", 0.8576, 0.4692, 0.2384], ["N", 0.3158, 0.9503, 0.0607], ["Si", 0.8233, 0.7894, 0.7654], ["Al", 0.1321, 0.3846, 0.4676], ["Si", 0.0327, 0.2054, 0.3316], ["O", 0.1367, 0.0201, 0.9199], ["Si", 0.1672, 0.3249, 0.7224], ["Al", 0.4173, 0.0595, 0.0206], ["Al", 0.4592, 0.2204, 0.2643], ["Si", 0.0895, 0.2812, 0.0927], ["N", 0.546, 0.2847, 0.3888], ["Al", 0.9479, 0.9949, 0.6743], ["N", 0.9211, 0.0387, 0.0461], ["N", 0.3226, 0.0327, 0.7248], ["N", 0.2874, 0.7561, 0.2103], ["N", 0.859, 0.6864, 0.8394], ["N", 0.348, 0.5913, 0.5912], ["Al", 0.5978, 0.4414, 0.3804], ["O", 0.8305, 0.6847, 0.5362], ["N", 0.8735, 0.5916, 0.0685], ["N", 0.4808, 0.5877, 0.0615], ["N", 0.4376, 0.3606, 0.1943], ["N", 0.4458, 0.3859, 0.9503], ["O", 0.0504, 0.4824, 0.5502], ["N", 0.8335, 0.2686, 0.8076], ["Al", 0.9279, 0.0911, 0.188], ["Si", 0.594, 0.3583, 0.9324], ["O", 0.4331, 0.5732, 0.8244], ["N", 0.9012, 0.8102, 0.1231], ["Si", 0.4323, 0.116, 0.6544], ["Al", 0.5418, 0.4732, 0.1454], ["Al", 0.8727, 0.3916, 0.3747], ["N", 0.5203, 0.9969, 0.8932], ["Al", 0.3551, 0.6439, 0.1287], ["Al", 0.2228, 0.9681, 0.6078], ["Si", 0.4948, 0.5478, 0.5762], ["N", 0.9157, 0.1134, 0.3367], ["N", 0.034, 0.2337, 0.9691], ["Si", 0.2024, 0.9087, 0.9813], ["N", 0.4971, 0.2153, 0.7542], ["Si", 0.824, 0.1336, 0.7701], ["N", 0.2351, 0.8072, 0.884], ["O", 0.1752, 0.2967, 0.5867], ["Al", 0.1929, 0.4833, 0.0881], ["Al", 0.7921, 0.462, 0.0588], ["O", 0.3489, 0.1503, 0.3306], ["N", 0.8112, 0.0808, 0.6343], ["N", 0.8919, 0.8523, 0.6588], ["Al", 0.809, 0.2223, 0.5594], ["Al", 0.0789, 0.1776, 0.556], ["N", 0.229, 0.3305, 0.1089], ["Al", 0.3281, 0.5402, 0.4363], ["Al", 0.6197, 0.2278, 0.1023], ["N", 0.614, 0.2171, 0.9504], ["N", 0.6382, 0.4023, 0.8029], ["O", 0.0828, 0.0352, 0.6149], ["O", 0.6823, 0.8572, 0.5636], ["N", 0.0464, 0.1941, 0.1898], ["N", 0.7952, 0.969, 0.2196], ["Si", 0.8224, 0.818, 0.5332], ["Si", 0.6609, 0.9354, 0.8828], ["N", 0.4765, 0.1573, 0.1234], ["Si", 0.7869, 0.4064, 0.7874], ["N", 0.6904, 0.0732, 0.4242], ["Al", 0.9669, 0.3306, 0.8698], ["Al", 0.5994, 0.77, 0.6658], ["N", 0.8323, 0.4644, 0.6657], ["Si", 0.9617, 0.5404, 0.1674], ["Si", 0.7515, 0.5603, 0.3006], ["Si", 0.9689, 0.4083, 0.636], ["O", 0.7811, 0.2748, 0.4192], ["Al", 0.4522, 0.9444, 0.7584], ["N", 0.1274, 0.8532, 0.0872], ["N", 0.6796, 0.8333, 0.7871], ["Al", 0.7561, 0.5628, 0.5686], ["Al", 0.8422, 0.8187, 0.2695], ["O", 0.2186, 0.9746, 0.274], ["Al", 0.3266, 0.5263, 0.7318], ["Si", 0.4148, 0.5338, 0.9497], ["Al", 0.4162, 0.3125, 0.4883], ["O", 0.2255, 0.6389, 0.777], ["N", 0.5347, 0.0148, 0.6471], ["N", 0.0475, 0.3978, 0.7571], ["O", 0.0456, 0.4355, 0.1038], ["Al", 0.2379, 0.7015, 0.5445], ["O", 0.7257, 0.9189, 0.9972], ["O", 0.6754, 0.263, 0.6189], ["Si", 0.195, 0.6565, 0.2713], ["N", 0.2882, 0.3848, 0.7667], ["O", 0.1558, 0.1967, 0.7671], ["N", 0.7492, 0.4915, 0.4303], ["O", 0.7859, 0.6896, 0.2968], ["N", 0.8641, 0.4577, 0.9073], ["Si", 0.1854, 0.6683, 0.9113], ["N", 0.6073, 0.6252, 0.6169], ["N", 0.9373, 0.0578, 0.8167], ["N", 0.3412, 0.173, 0.9356], ["Al", 0.2389, 0.107, 0.8398], ["O", 0.6852, 0.2084, 0.2306], ["N", 0.953, 0.2705, 0.5835], ["Al", 0.3787, 0.2933, 0.8435], ["O", 0.4842, 0.5338, 0.4365], ["Si", 0.2838, 0.7737, 0.7534], ["N", 0.4927, 0.405, 0.6045], ["N", 0.0509, 0.665, 0.9654], ["Si", 0.9141, 0.6028, 0.9324], ["Si", 0.8122, 0.0146, 0.3576], ["N", 0.654, 0.3927, 0.0579], ["N", 0.2174, 0.6485, 0.4093], ["O", 0.7029, 0.0664, 0.8253]]}, "run_times": ["r²SCAN and HSE06 on the channel's crystal in our DFT code (4 atoms): 11 s on 16 vCPUs (Intel Xeon).", "melt, quench and vibrations of the glass with PET-MAD, 6 runs (133 atoms): 2,702 to 4,675 s each on 4 vCPUs (AMD EPYC).", "r²SCAN relaxation of the glass in our DFT code, 6 runs (133 atoms): 99 to 335 s each on 16 vCPUs (AMD EPYC, Intel Xeon).", "levels of the glass in our DFT code, once with HSE06 and twice with dielectric-dependent PBE0, 6 runs (133 atoms): 157 to 650 s each on 16 vCPUs (AMD EPYC, Intel Xeon).", "melt and quench of the insulator on the channel with PET-MAD, 10 runs (317 atoms): 841 to 2,036 s each on 16 vCPUs (AMD EPYC).", "r²SCAN relaxation of the stack in our DFT code, 10 runs (407 atoms): 365 to 685 s each on 16 vCPUs (AMD EPYC, Intel Xeon)."]}